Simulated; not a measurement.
{"formula": "NaVTeO5", "space_group": "P2_1/c", "property": "dielectric response", "method": {"name": "r²SCAN perturbation theory, at 0 K", "program": "dft", "known_error": "In our tests against measurements, in r²SCAN, electronic permittivities under 5, in transition metals' compounds, were typically 10% off (4 crystals), and static ones under 20 were 4% off (85, mostly measured at room temperature)."}, "notes": ["The indices and the reflectance, at normal incidence, hold well below the gap and above the vibrations, and the polarisability is by Clausius and Mossotti's relation. A single permittivity is a mean over directions, and the single index and the reflectance follow from the mean electronic permittivity. The principal indices are listed lowest first, and the birefringence is their spread.", "Tensors have x along a and y in the plane of a and b, and a Born tensor is that of the atom at its site's listed position, with a row for each direction of the field. An element's sites are numbered in the structure's order.", "The listed frequencies are harmonic, at Γ and transverse, with each degenerate set given once. Stability away from Γ wasn't calculated.", "The values leave out spin–orbit coupling.", "The remaining notes are on the crystal's structure and ground state.", "In a chromate or an alkali metal's vanadate, the gap in r²SCAN can be too wide, as four were by 15 to 23% in our tests."], "caution": "Some of these results are doubtful; see the notes after them.", "structure": {"cell": {"a": 5.823, "b": 11.458, "c": 6.817, "beta": 103.19}, "sites": [["Na", "4e", 0.1758, 0.2143, 0.1804], ["V", "4e", 0.3289, 0.6228, 0.5878], ["Te", "4e", 0.2409, 0.5617, 0.0956], ["O", "4e", 0.124, 0.0913, 0.5198], ["O", "4e", 0.1405, 0.71, 0.6661], ["O", "4e", 0.1653, 0.5561, 0.3561], ["O", "4e", 0.4362, 0.5154, 0.7735], ["O", "4e", 0.4527, 0.2004, 0.9579]], "relaxed_in": "r²SCAN", "starting_structure": "a measured one from the Crystallography Open Database"}, "values": {"static_permittivity": 12.6, "electronic_permittivity": 3.89, "ionic_permittivity": 8.73, "refractive_index": 1.97, "principal_refractive_indices": [1.887, 1.933, 2.092], "birefringence": 0.204, "reflectance_below_the_gap": 0.107, "electronic_polarisability_Å3_per_formula_unit": 13.0, "static_permittivity_tensor": [[12.6, 0, 3.7], [0, 12.9, 0], [3.7, 0, 12.4]], "electronic_permittivity_tensor": [[3.7, 0, 0.31], [0, 3.74, 0], [0.31, 0, 4.24]], "born_charges_e": [{"site": "Na", "mean": 1.28, "tensor": [[1.47, -0.03, 0.07], [-0.08, 1.32, 0.07], [-0.06, -0.01, 1.06]]}, {"site": "V", "mean": 3.54, "tensor": [[2.78, -0.52, 0.11], [-0.43, 3.48, -0.06], [0.4, -0.2, 4.34]]}, {"site": "Te", "mean": 4.66, "tensor": [[4.98, 0.22, 0.92], [-1.12, 3.75, 0.19], [0.78, 0.19, 5.23]]}, {"site": "O1", "mean": -1.92, "tensor": [[-2.69, 0.8, -0.68], [0.24, -1.65, 0.18], [-1.26, 0.75, -1.42]]}, {"site": "O2", "mean": -1.75, "tensor": [[-1.79, 0.92, 0.45], [1.03, -2.33, -0.27], [0.42, -0.3, -1.12]]}, {"site": "O3", "mean": -2.12, "tensor": [[-1.0, -0.28, -0.25], [0.05, -1.07, -1.12], [0.03, -0.72, -4.28]]}, {"site": "O4", "mean": -2.46, "tensor": [[-2.15, 1.29, -0.83], [1.18, -2.25, 1.47], [-0.71, 1.63, -2.97]]}, {"site": "O5", "mean": -1.23, "tensor": [[-1.6, 0.59, 0.22], [0.76, -1.24, -0.18], [0.4, -0.24, -0.85]]}], "infrared_active_frequencies_cm-1": [49, 61, 75, 100, 106, 116, 123, 127, 133, 137, 156, 164, 165, 175, 186, 187, 207, 211, 235, 248, 250, 283, 291, 292, 305, 339, 340, 344, 364, 373, 383, 440, 445, 520, 522, 610, 617, 722, 745, 763, 801, 903, 903, 949, 962], "permittivity_that_each_adds": [0.12, 0.04, 0.05, 0.1, 0.59, 1.09, 0.48, 0.1, 0.06, 0.04, 0.0, 0.69, 0.32, 0.43, 0.65, 0.05, 0.35, 0.0, 0.27, 0.01, 0.47, 0.09, 0.24, 0.0, 0.02, 0.02, 0.58, 0.07, 0.01, 0.12, 0.01, 0.39, 0.01, 0.0, 0.04, 0.42, 0.03, 0.29, 0.28, 0.01, 0.01, 0.02, 0.08, 0.03, 0.02], "other_optical_frequencies_cm-1": [80, 80, 89, 97, 97, 110, 114, 116, 133, 137, 143, 146, 147, 154, 160, 168, 184, 191, 196, 206, 238, 239, 244, 245, 262, 266, 307, 327, 345, 369, 378, 381, 392, 394, 471, 472, 524, 525, 659, 660, 688, 690, 780, 809, 908, 916, 955, 965], "highest_polar_longitudinal_frequency_cm-1": 984}, "ground_state": {"method": "r²SCAN", "program": "dft", "energy_above_hull_meV_per_atom": 0, "magnetic_order": "none"}, "notes_on_the_results": {"notes": ["The k-mesh may be coarse for the vibrations. It wasn't refined further, since a small error in their forces would change the static permittivity by under 4%.", "Of the 8.73 that the ions add to the mean permittivity, 1.09 comes from the vibration at 116 cm⁻¹ (kinetic energy 38% Na, 28% O, 21% V and 12% Te). The lowest vibration that adds 0.1 or more is at 49 cm⁻¹ (56% Te, 25% O and 18% V), and adds 0.12. The polar vibrations' mean frequency, weighted by what each adds and taken over inverse squares, is 155 cm⁻¹.", "The lowest optical vibration's kinetic energy is 56% Te, 25% O and 18% V, and the highest one's 80% O and 20% V.", "The structure's symmetry forbids piezoelectricity."]}, "run_times": {"this_property": ["r²SCAN DFPT Γ-point phonons, permittivity and Born charges with their ground state (32 atoms, 24 k-points, further k-points of its own for the field's response): 67 s on 16 vCPUs (AMD EPYC)."]}}